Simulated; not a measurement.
{"material": "amorphous SiO₂/largely crystalline HfO₂ with an oxide layer of 75% V and 25% Nb", "family": "dipole layers between amorphous silica and largely crystalline hafnia", "design": {"dopant": "V", "codopant": "Nb", "share": 25}, "added_cations_1e14_per_cm2": {"Nb": 1.81, "V": 5.44}, "method": "Learned potentials made this structure. NEP89 quenched the two films, and PET-MAD relaxed them, and then, with every mass set to 25 u, melted the middle of the stack at 5000 K, held it at 3200 K for 4.5 ps, cooled it to 1400 K in 9 ps and then to 100 K, and relaxed it. r²SCAN at 500 eV (PAW, Γ point, dipole correction) then relaxed it for up to 12 steps, towards 0.12 eV/Å. Atoms tagged 0 stayed where the potentials put them, and those tagged 2 moved as one body. The undoped stacks' and crystalline oxides' values were calculated beforehand in the DFT code, with the same PAW files. A threshold shift is the vacuum step of a blank, which is the same stack with a layer of HfO₂, less this stack's.", "check_against_measurements": "This method missed its check: for six elements, differences between mean shifts were 0.32 V off, where 0.25 was allowed and predicting no change gives 0.44. That supports a large change's direction, and not its size. The other quantities are unchecked. No measured shift was compared for Nb. No measured shift was compared for V.", "limits": "There is no silicon channel, gate metal or fixed charge, and the layer was put at the interface by hand. The potentials have no explicit long-range electrostatics. PET-MAD's energies favour large dipoles more than r²SCAN's do, so it probably exaggerates differences between layers. The slab's free faces can set its gap. The melt's height is fixed by an assumed volume for each oxide, which the added thickness mostly repeats.", "note": "This is one small glass. Its step scatters from glass to glass by 0.6 to 1.2 V, depending on the layer, so only the mean of many is a prediction. A state's shares are as the DFT code divides it among the atoms, and another division would give other shares.", "zero_of_the_shifts": "The blank only adds HfO₂ to HfO₂, which should shift nothing, yet its vacuum step lies 0.26 ± 0.05 V from that of the stack with no layer, for an unknown cause. So the zero of these shifts is unsure by about that much, and those from the blank were mostly more negative than the measured ones.", "threshold_shift_of_all_cells_V": {"mean": -0.271, "standard_error": 0.072, "cells": 125, "mean_from_the_stack_with_no_layer": -0.012}, "r2SCAN": {"vacuum_step_hafnia_less_silica_eV": -0.985, "slab_gap_eV": 1.725, "highest_filled_state_shares": {"O": 0.95, "Si": 0.0, "Hf": 0.05, "V": 0.0, "Nb": 0.0}, "lowest_empty_state_shares": {"O": 0.24, "Si": 0.01, "Hf": 0.0, "V": 0.74, "Nb": 0.0}, "threshold_shift_V": -0.291, "largest_force_left_eV_per_angstrom": 0.109, "dopants": {"Nb": {"effective_coordination_number": 4.79, "oxygen_bond_angstrom": 1.918, "share_of_its_oxygens_on_Si": 0.45, "share_of_its_oxygens_on_Hf": 0.27}, "V": {"effective_coordination_number": 3.71, "oxygen_bond_angstrom": 1.714, "share_of_its_oxygens_on_Si": 0.29, "share_of_its_oxygens_on_Hf": 0.29}}, "Si_O_Si_bridges": 42, "oxygens_on_one_Si": 11, "O_O_bonds": 0}, "structure_from_the_learned_potentials": {"cell_angstrom": [10.5, 10.5, 30.0], "elements": "O O O O O O Si O Si Si Si O O O O O Si Si Si O O O O O O Si Si Si O O O Si O O O O Si O O O O Si O O O O Si Si O O Si Si O O Si O O O O O Si Si Si Si O O O Si O O O Si O O Hf O O Hf Hf Hf O O O Hf O O O O Hf O O O Hf O O Hf O O O O Hf O Hf O O Hf O O O O O O Hf Hf Hf O Hf Hf O O O Hf Hf O Hf O O O Hf O Hf O O O O O O O O Hf Hf O O Hf O O O O V V O V O O O O O O V O O O Nb V O O O O V O O Nb", "tags": "0100011001001011101011011001110111101000011011110111000011000001101010102222111211211221221221212221112212222111221111111222111212112121212222111111111111111111111111111111", "positions_angstrom": [[2.609, 7.785, 8.288], [7.798, 8.385, 12.235], [5.663, 5.964, 8.504], [4.306, 8.141, 6.339], [8.296, 1.01, 6.176], [3.528, 1.773, 14.469], [8.946, 1.218, 12.072], [8.242, 5.737, 7.5], [5.286, 4.387, 8.438], [0.239, 2.615, 13.822], [10.488, 8.053, 6.453], [6.395, 3.799, 7.429], [0.591, 1.156, 14.438], [2.153, 3.563, 5.719], [5.303, 4.03, 10.019], [1.15, 9.79, 9.511], [1.472, 4.162, 11.612], [8.825, 5.439, 6.013], [1.295, 8.199, 9.122], [3.838, 4.085, 7.776], [5.145, 1.115, 10.287], [1.377, 7.371, 10.495], [0.274, 1.742, 6.009], [9.912, 1.126, 10.746], [3.514, 0.937, 17.278], [6.728, 1.001, 6.506], [0.624, 3.317, 6.254], [3.92, 0.328, 13.862], [7.697, 7.11, 9.796], [2.077, 9.563, 18.789], [6.477, 1.127, 8.134], [5.843, 0.136, 9.239], [0.506, 3.919, 10.354], [6.781, 9.628, 10.097], [5.32, 4.633, 19.208], [6.797, 8.0, 7.523], [10.126, 3.608, 9.084], [1.538, 8.068, 5.935], [9.853, 0.628, 8.204], [2.889, 5.972, 6.264], [6.051, 10.086, 6.082], [1.504, 7.123, 12.085], [1.34, 2.992, 12.704], [4.785, 4.361, 5.359], [2.555, 10.108, 13.343], [2.98, 4.072, 11.074], [4.554, 4.08, 11.457], [10.16, 10.444, 9.642], [9.567, 6.902, 5.715], [8.636, 3.35, 9.091], [5.739, 1.401, 11.762], [7.857, 8.53, 10.572], [9.976, 4.324, 5.684], [4.895, 9.647, 8.404], [7.15, 6.618, 8.317], [6.222, 2.207, 5.522], [0.64, 8.234, 12.882], [9.271, 9.19, 10.154], [7.487, 4.775, 5.25], [0.604, 3.731, 7.808], [3.409, 4.463, 6.242], [5.507, 8.925, 7.085], [6.265, 3.812, 5.808], [3.779, 6.093, 13.639], [1.022, 5.577, 12.264], [0.049, 7.833, 8.105], [1.919, 7.023, 19.178], [2.859, 7.511, 6.704], [5.008, 0.31, 12.684], [9.984, 9.557, 6.104], [7.367, 1.279, 11.769], [9.77, 0.587, 6.597], [8.825, 3.603, 22.736], [1.832, 8.854, 22.743], [7.075, 10.267, 23.221], [3.575, 1.208, 24.75], [0.11, 4.77, 21.03], [3.668, 0.741, 19.362], [1.837, 3.186, 20.688], [5.327, 2.355, 24.324], [10.365, 7.439, 20.415], [7.101, 4.75, 21.032], [3.58, 8.899, 24.701], [10.367, 0.869, 19.457], [1.757, 1.631, 19.302], [1.828, 6.132, 22.933], [7.078, 6.458, 24.745], [7.179, 7.434, 20.564], [7.077, 5.017, 23.22], [1.828, 3.604, 22.738], [9.408, 10.345, 12.904], [5.33, 3.601, 22.737], [3.576, 10.267, 23.224], [0.777, 5.48, 16.995], [8.827, 8.852, 22.739], [6.983, 5.887, 19.159], [0.078, 6.458, 24.747], [5.326, 0.88, 22.935], [7.077, 1.209, 24.746], [5.334, 9.922, 19.224], [0.302, 5.774, 19.222], [1.896, 4.492, 19.183], [8.826, 2.355, 24.321], [3.578, 3.65, 24.695], [5.228, 7.121, 18.977], [1.829, 7.603, 24.325], [1.827, 0.882, 22.935], [0.076, 1.21, 24.748], [3.579, 6.456, 24.746], [7.398, 8.317, 15.374], [7.172, 10.388, 14.178], [3.57, 4.672, 21.134], [0.077, 10.269, 23.224], [3.577, 5.017, 23.219], [8.792, 8.661, 20.649], [8.762, 2.037, 19.019], [5.359, 3.278, 20.652], [3.59, 5.866, 19.462], [5.359, 1.902, 19.103], [10.456, 2.266, 20.933], [6.792, 0.22, 17.039], [5.328, 7.604, 24.321], [1.827, 2.355, 24.323], [0.076, 8.9, 24.699], [5.345, 8.516, 20.592], [0.163, 9.967, 21.013], [5.036, 3.02, 16.412], [8.827, 0.879, 22.933], [1.869, 8.494, 20.607], [5.325, 8.852, 22.736], [7.033, 0.746, 19.381], [7.055, 9.986, 21.102], [5.328, 6.129, 22.931], [6.501, 5.646, 17.086], [7.075, 8.9, 24.696], [3.624, 2.156, 20.881], [7.077, 3.651, 24.697], [3.45, 9.932, 21.019], [0.074, 3.651, 24.694], [0.077, 5.019, 23.22], [8.828, 7.604, 24.324], [8.828, 6.131, 22.933], [3.566, 5.884, 17.298], [8.777, 3.458, 20.584], [5.208, 2.833, 12.246], [0.213, 3.782, 14.942], [9.328, 2.475, 13.013], [8.767, 9.987, 19.183], [1.115, 9.444, 17.301], [8.19, 9.186, 13.808], [2.63, 5.3, 14.55], [3.68, 2.235, 16.198], [4.789, 6.704, 14.74], [0.018, 8.156, 17.398], [9.122, 6.326, 15.842], [8.864, 4.954, 19.084], [9.635, 9.019, 14.985], [7.117, 2.188, 20.88], [8.873, 7.723, 16.504], [4.708, 10.085, 15.071], [2.999, 7.193, 12.725], [2.302, 3.35, 16.594], [0.793, 9.789, 14.032], [1.522, 4.626, 15.808], [1.712, 9.305, 15.652], [3.62, 7.402, 20.922], [4.679, 5.263, 12.564], [0.223, 0.322, 17.386], [6.17, 9.668, 15.953], [8.116, 7.445, 18.001], [5.353, 8.538, 16.916], [5.072, 6.634, 16.647]]}, "structure_after_r2SCAN": {"cell_angstrom": [10.5, 10.5, 30.0], "elements": "O O O O O O Si O Si Si Si O O O O O Si Si Si O O O O O O Si Si Si O O O Si O O O O Si O O O O Si O O O O Si Si O O Si Si O O Si O O O O O Si Si Si Si O O O Si O O O Si O O Hf O O Hf Hf Hf O O O Hf O O O O Hf O O O Hf O O Hf O O O O Hf O Hf O O Hf O O O O O O Hf Hf Hf O Hf Hf O O O Hf Hf O Hf O O O Hf O Hf O O O O O O O O Hf Hf O O Hf O O O O V V O V O O O O O O V O O O Nb V O O O O V O O Nb", "tags": "0100011001001011101011011001110111101000011011110111000011000001101010102222111211211221221221212221112212222111221111111222111212112121212222111111111111111111111111111111", "positions_angstrom": [[2.609, 7.785, 8.288], [7.781, 8.308, 12.197], [5.663, 5.964, 8.504], [4.306, 8.141, 6.339], [8.296, 1.01, 6.176], [3.579, 1.497, 14.402], [8.965, 1.106, 12.096], [8.242, 5.737, 7.5], [5.286, 4.387, 8.438], [0.31, 2.44, 13.796], [10.488, 8.053, 6.453], [6.395, 3.799, 7.429], [0.664, 0.98, 14.403], [2.153, 3.563, 5.719], [5.34, 3.983, 10.002], [1.148, 9.76, 9.521], [1.508, 3.998, 11.582], [8.825, 5.439, 6.013], [1.294, 8.174, 9.127], [3.838, 4.085, 7.776], [5.175, 1.106, 10.28], [1.399, 7.307, 10.469], [0.274, 1.742, 6.009], [9.907, 1.063, 10.755], [3.516, 0.588, 17.157], [6.728, 1.001, 6.506], [0.624, 3.317, 6.254], [3.938, 0.059, 13.757], [7.697, 7.076, 9.79], [2.129, 9.133, 18.632], [6.477, 1.127, 8.134], [5.858, 0.123, 9.233], [0.524, 3.731, 10.345], [6.789, 9.604, 10.078], [5.327, 4.237, 19.074], [6.797, 8.0, 7.523], [10.123, 3.549, 9.072], [1.538, 8.068, 5.935], [9.853, 0.628, 8.204], [2.889, 5.972, 6.264], [6.051, 10.086, 6.082], [1.502, 6.981, 12.048], [1.389, 2.814, 12.658], [4.785, 4.361, 5.359], [2.553, 9.906, 13.199], [3.018, 3.931, 11.05], [4.59, 3.98, 11.436], [10.154, 10.41, 9.632], [9.567, 6.902, 5.715], [8.632, 3.31, 9.049], [5.763, 1.313, 11.77], [7.854, 8.497, 10.556], [9.976, 4.324, 5.684], [4.895, 9.647, 8.404], [7.15, 6.618, 8.317], [6.222, 2.207, 5.522], [0.577, 8.041, 12.84], [9.264, 9.15, 10.119], [7.487, 4.775, 5.25], [0.604, 3.731, 7.808], [3.409, 4.463, 6.242], [5.507, 8.925, 7.085], [6.265, 3.812, 5.808], [3.792, 5.963, 13.598], [1.046, 5.428, 12.183], [0.049, 7.833, 8.105], [1.909, 6.6, 19.073], [2.859, 7.511, 6.704], [5.042, 0.148, 12.6], [9.984, 9.557, 6.104], [7.387, 1.189, 11.806], [9.77, 0.587, 6.597], [8.82, 3.143, 22.596], [1.827, 8.394, 22.603], [7.07, 9.808, 23.081], [3.57, 0.748, 24.61], [0.106, 4.326, 20.894], [3.671, 0.331, 19.239], [1.832, 2.753, 20.556], [5.322, 1.895, 24.184], [10.333, 7.006, 20.27], [7.102, 4.318, 20.885], [3.576, 8.439, 24.561], [10.354, 0.455, 19.343], [1.753, 1.198, 19.194], [1.824, 5.672, 22.793], [7.073, 5.998, 24.605], [7.174, 7.006, 20.384], [7.072, 4.557, 23.08], [1.823, 3.144, 22.599], [9.43, 10.216, 12.885], [5.325, 3.141, 22.597], [3.572, 9.807, 23.085], [0.807, 5.232, 16.929], [8.822, 8.392, 22.599], [7.004, 5.458, 19.001], [0.074, 5.998, 24.608], [5.321, 0.42, 22.796], [7.073, 0.749, 24.606], [5.333, 9.514, 19.098], [0.291, 5.358, 19.106], [1.893, 4.067, 19.052], [8.821, 1.895, 24.181], [3.574, 3.19, 24.555], [5.217, 6.72, 18.784], [1.824, 7.143, 24.185], [1.823, 0.422, 22.795], [0.072, 0.75, 24.608], [3.574, 5.996, 24.606], [7.42, 8.086, 15.253], [7.181, 10.25, 14.189], [3.567, 4.233, 20.986], [0.072, 9.809, 23.084], [3.573, 4.557, 23.08], [8.784, 8.242, 20.506], [8.758, 1.634, 18.892], [5.356, 2.863, 20.515], [3.576, 5.433, 19.321], [5.355, 1.499, 18.974], [10.445, 1.828, 20.817], [6.77, -0.044, 16.939], [5.323, 7.144, 24.181], [1.822, 1.895, 24.183], [0.072, 8.44, 24.559], [5.348, 8.095, 20.449], [0.162, 9.522, 20.863], [5.102, 2.641, 16.366], [8.822, 0.419, 22.793], [1.877, 8.068, 20.475], [5.321, 8.392, 22.597], [7.032, 0.344, 19.252], [7.052, 9.541, 20.961], [5.323, 5.669, 22.791], [6.504, 5.282, 16.929], [7.07, 8.441, 24.556], [3.626, 1.726, 20.756], [7.072, 3.192, 24.558], [3.445, 9.492, 20.879], [0.07, 3.191, 24.555], [0.072, 4.559, 23.081], [8.823, 7.144, 24.184], [8.823, 5.671, 22.794], [3.559, 5.494, 17.148], [8.776, 3.031, 20.45], [5.227, 2.742, 12.254], [0.318, 3.616, 14.9], [9.369, 2.342, 13.048], [8.758, 9.576, 19.036], [1.155, 9.106, 17.162], [8.188, 9.045, 13.792], [2.672, 5.088, 14.451], [3.717, 1.922, 16.126], [4.782, 6.548, 14.723], [0.061, 7.821, 17.246], [9.177, 6.089, 15.621], [8.863, 4.534, 18.938], [9.643, 8.855, 14.935], [7.114, 1.758, 20.758], [8.914, 7.439, 16.367], [4.691, 9.72, 14.916], [2.984, 7.066, 12.712], [2.377, 3.086, 16.5], [0.81, 9.614, 13.953], [1.635, 4.417, 15.768], [1.756, 9.029, 15.508], [3.64, 6.968, 20.769], [4.713, 5.186, 12.507], [0.248, -0.029, 17.281], [6.156, 9.392, 15.855], [8.15, 7.059, 17.837], [5.406, 8.256, 16.834], [5.086, 6.33, 16.618]]}, "run_times": ["melt and quench of 2 cells with the learned potential PET-MAD, 64 runs (172 atoms): 3,737 to 7,446 s each on 4 vCPUs (AMD EPYC, Intel Xeon).", "r²SCAN relaxation, 128 runs (172 atoms): 113 to 1,363 s each on 16 vCPUs (AMD EPYC, Intel Xeon).", "HSE06 single point, 4 runs (172 atoms): 660 to 1,230 s each on 16 vCPUs (AMD EPYC, Intel Xeon)."]}